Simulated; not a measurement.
{"formula": "TlAlSe2", "space_group": "C2/c", "property": "electric field gradients and quadrupole couplings", "method": {"name": "r²SCAN+rVV10", "program": "dft", "known_error": "In our tests on 74 crystals, 83 quadrupole couplings of various elements lay typically 10% from the measured ones, and within 25% four times in five, though small ones can be far off."}, "notes": ["The gradients are for atoms at rest. Vzz is the tensor's principal value of largest size. A coupling is the size of eQVzz/h, for the isotope's tabulated quadrupole moment Q (Stone, IAEA, INDC(NDS)-0833, 2021). A site's number counts its element's sites in the structure's order.", "Spin–orbit coupling is left out, which can move the gradients at and beside Tl. In our tests it moved some heavy elements' by next to nothing, and Bi's in Bi₂Se₃ by over half.", "We haven't compared a gradient at Tl1 and Tl2 with measurement, so the known error doesn't cover it.", "The remaining notes are on the crystal's structure and ground state.", "The gap in r²SCAN+rVV10 is typically 20 to 30% too narrow, by our tests.", "With spin–orbit coupling a gap in r²SCAN+rVV10 is usually too narrow, so it needn't be nearer the real one than the gap without."], "caution": "Some of these results are doubtful; see the notes after them.", "values": {"sites": {"Tl1": {"Vzz_1e21_V_per_m2": -3.57, "asymmetry": 0.1}, "Tl2": {"Vzz_1e21_V_per_m2": -2.19, "asymmetry": 0.52}, "Al1": {"Vzz_1e21_V_per_m2": -0.25, "asymmetry": 0.36, "Vzz_axis": "at 18° to its shortest bond (to Se)", "isotope": "27Al", "quadrupole_coupling_size_MHz": 0.889, "highest_NQR_line_MHz": 0.26}, "Al2": {"Vzz_1e21_V_per_m2": -0.22, "asymmetry": 0.54, "Vzz_axis": "towards a neighbouring Se", "isotope": "27Al", "quadrupole_coupling_size_MHz": 0.779, "highest_NQR_line_MHz": 0.222}, "Se1": {"Vzz_1e21_V_per_m2": -8.96, "asymmetry": 0.96}, "Se2": {"Vzz_1e21_V_per_m2": -9.23, "asymmetry": 0.92}, "Se3": {"Vzz_1e21_V_per_m2": -16.1, "asymmetry": 0.36}, "Se4": {"Vzz_1e21_V_per_m2": -14.5, "asymmetry": 0.62}, "Se5": {"Vzz_1e21_V_per_m2": -9.09, "asymmetry": 0.94}}}, "structure": {"cell": {"a": 10.74, "b": 10.735, "c": 15.628, "beta": 100.29}, "sites": [["Tl", "8f", 0.0399, 0.1915, 0.3892], ["Tl", "8f", 0.2156, 0.4411, 0.1177], ["Al", "8f", 0.101, 0.1874, 0.6617], ["Al", "8f", 0.1461, 0.4342, 0.8401], ["Se", "4e", 0, 0.4323, 0.25], ["Se", "4e", 0, 0.9474, 0.25], ["Se", "8f", 0.0457, 0.3112, 0.9347], ["Se", "8f", 0.2049, 0.0634, 0.5687], ["Se", "8f", 0.242, 0.1902, 0.2477]], "relaxed_in": "r²SCAN+rVV10", "starting_structure": "a calculated one from the Materials Project"}, "ground_state": {"method": "r²SCAN+rVV10", "program": "dft", "energy_above_hull_meV_per_atom": 0, "magnetic_order": "none"}, "notes_on_the_results": {"notes": ["By Löwdin's projections, Al1's p orbital along the axis of Vzz holds 0.56 electrons, and the two across it 0.56 each on average; Al2's p orbital along the axis of Vzz holds 0.56 electrons, and the two across it 0.56 each on average. These counts move charge from anions to cations, so they compare only between sites with like neighbours, and to about 0.03 electron. In our tests an imbalance of under 0.2 electron followed the gradient poorly.", "Where the asymmetry is near 1, Vzz's sign and axis say little.", "The remaining notes are on the crystal's structure and ground state.", "The ground state's band edges weren't searched for again with spin–orbit coupling, so its gap with that may be too wide."]}, "run_times": {"this_property": ["r²SCAN+rVV10 single point with electric field gradients (32 atoms, 48 k-points): 27 s on 16 vCPUs (Intel Xeon).", "r²SCAN+rVV10 single point (32 atoms, 48 k-points): 45 s on 16 vCPUs (Intel Xeon).", "Together these used 19 vCPU-minutes."]}}